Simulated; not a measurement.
{"formula": "Cs2Mo5O16", "space_group": "C2/c", "property": "electric field gradients and quadrupole couplings", "method": {"name": "r²SCAN", "program": "dft", "known_error": "In our tests on 74 crystals, 83 quadrupole couplings of various elements lay typically 10% from the measured ones, and within 25% four times in five, though small ones can be far off."}, "notes": ["The gradients are for atoms at rest. Vzz is the tensor's principal value of largest size. A coupling is the size of eQVzz/h, for the isotope's tabulated quadrupole moment Q (Stone, IAEA, INDC(NDS)-0833, 2021). A site's number counts its element's sites in the structure's order.", "The remaining notes are on the crystal's structure and ground state.", "In a wide-gap oxide of Ti, V, Nb, Ta, Mo or W, the gap in r²SCAN is typically 0 to 15% below the measured edge of absorption, by our tests."], "caution": "Some of these results are doubtful; see the notes after them.", "values": {"sites": {"Cs": {"Vzz_1e21_V_per_m2": 6.81, "asymmetry": 0.39, "isotope": "133Cs", "quadrupole_coupling_size_MHz": 0.565, "highest_NQR_line_MHz": 0.119}, "Mo1": {"Vzz_1e21_V_per_m2": -6.02, "asymmetry": 0.97, "isotope": "95Mo", "quadrupole_coupling_size_MHz": 3.2, "highest_NQR_line_MHz": 0.852}, "Mo2": {"Vzz_1e21_V_per_m2": 11.0, "asymmetry": 0.87, "isotope": "95Mo", "quadrupole_coupling_size_MHz": 5.85, "highest_NQR_line_MHz": 1.58}, "Mo3": {"Vzz_1e21_V_per_m2": 6.57, "asymmetry": 0.81, "isotope": "95Mo", "quadrupole_coupling_size_MHz": 3.49, "highest_NQR_line_MHz": 0.954}, "O1": {"Vzz_1e21_V_per_m2": 4.28, "asymmetry": 0.97, "Vzz_axis": "at 13° to its shortest bond (to Mo)", "isotope": "17O", "quadrupole_coupling_size_MHz": 2.65, "highest_NQR_line_MHz": 0.704}, "O2": {"Vzz_1e21_V_per_m2": -2.73, "asymmetry": 0.75, "Vzz_axis": "at 83° to its shortest bond (to Mo)", "isotope": "17O", "quadrupole_coupling_size_MHz": 1.69, "highest_NQR_line_MHz": 0.465}, "O3": {"Vzz_1e21_V_per_m2": 6.52, "asymmetry": 0.54, "Vzz_axis": "at 19° to its shortest bond (to Mo)", "isotope": "17O", "quadrupole_coupling_size_MHz": 4.04, "highest_NQR_line_MHz": 1.15}, "O4": {"Vzz_1e21_V_per_m2": -3.14, "asymmetry": 0.1, "Vzz_axis": "at 87° to its shortest bond (to Mo)", "isotope": "17O", "quadrupole_coupling_size_MHz": 1.94, "highest_NQR_line_MHz": 0.582}, "O5": {"Vzz_1e21_V_per_m2": 4.74, "asymmetry": 0.67, "Vzz_axis": "at 35° to its shortest bond (to Mo)", "isotope": "17O", "quadrupole_coupling_size_MHz": 2.94, "highest_NQR_line_MHz": 0.821}, "O6": {"Vzz_1e21_V_per_m2": 3.76, "asymmetry": 0.22, "Vzz_axis": "at 88° to its shortest bond (to Mo)", "isotope": "17O", "quadrupole_coupling_size_MHz": 2.33, "highest_NQR_line_MHz": 0.691}, "O7": {"Vzz_1e21_V_per_m2": 3.48, "asymmetry": 0.19, "Vzz_axis": "at 85° to its shortest bond (to Mo)", "isotope": "17O", "quadrupole_coupling_size_MHz": 2.15, "highest_NQR_line_MHz": 0.641}, "O8": {"Vzz_1e21_V_per_m2": 4.96, "asymmetry": 0.56, "Vzz_axis": "at 85° to its shortest bond (to Mo)", "isotope": "17O", "quadrupole_coupling_size_MHz": 3.07, "highest_NQR_line_MHz": 0.873}}}, "structure": {"cell": {"a": 21.689, "b": 5.542, "c": 14.365, "beta": 122.17}, "sites": [["Cs", "8f", 0.2206, 0.1593, 0.3351], ["Mo", "4e", 0, 0.1373, 0.25], ["Mo", "8f", 0.062, 0.3303, 0.6086], ["Mo", "8f", 0.1083, 0.2154, 0.9642], ["O", "8f", 0.0096, 0.1802, 0.6598], ["O", "8f", 0.0287, 0.3271, 0.1857], ["O", "8f", 0.0565, 0.3935, 0.02], ["O", "8f", 0.071, 0.1046, 0.5351], ["O", "8f", 0.0964, 0.0357, 0.3653], ["O", "8f", 0.1341, 0.4515, 0.9171], ["O", "8f", 0.149, 0.3639, 0.7199], ["O", "8f", 0.1884, 0.146, 0.0852]], "relaxed_in": "r²SCAN", "starting_structure": "a measured one from the Crystallography Open Database"}, "ground_state": {"method": "r²SCAN", "program": "dft", "energy_above_hull_meV_per_atom": 0, "magnetic_order": "none"}, "notes_on_the_results": {"notes": ["By Löwdin's projections, O3's p orbital along the axis of Vzz holds 1.54 electrons, and the two across it 1.71 each on average; O5's p orbital along the axis of Vzz holds 1.54 electrons, and the two across it 1.65 each on average; O8's p orbital along the axis of Vzz holds 1.49 electrons, and the two across it 1.58 each on average. These counts move charge from anions to cations, so they compare only between sites with like neighbours, and to about 0.03 electron. In our tests an imbalance of under 0.2 electron followed the gradient poorly.", "Where the asymmetry is near 1, Vzz's sign and axis say little."]}, "run_times": {"this_property": ["r²SCAN single point with electric field gradients (46 atoms, 60 k-points): 27 s on 16 vCPUs (AMD EPYC).", "r²SCAN single point (46 atoms, 60 k-points): 37 s on 16 vCPUs (AMD EPYC).", "Together these used 17 vCPU-minutes."]}}